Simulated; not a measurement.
{"formula": "Pd4AgAl", "space_group": "P4/mmm", "property": "optical response and colour of a metal", "method": {"name": "r²SCAN", "program": "dft", "known_error": "In our tests on 21 metals, its reflectance near 633 nm missed the measured one by 4 percentage points in the median, but by 19 to 28 in copper, TiN and AuAl₂, and in an earlier test by 38 in VN."}, "notes": ["The spectrum is that of independent particles, without local fields or spin–orbit coupling. The free electrons' damping isn't calculated, but taken as 0.1 eV. The transitions between bands are smeared by 0.1 eV, and their lifetimes, which would smooth peaks and dips, are left out.", "A reflectance is a flat surface's at normal incidence, and the colour is that of its mirror reflection in daylight. They and ε are means over polarisations. The film is free-standing and has that mean ε, and the sunlight is AM1.5G. The sphere is far smaller than the wavelength, and a value for a range is a mean over photon energy.", "The lowest plasmon is taken as the first energy at which ε₁ rises through zero with an ε₂ under 2, or under 5 if that zero is sharp."], "values": {"unscreened_plasma_energy_of_free_electrons_eV": 6.39, "least_unscreened_plasma_energy_over_polarisations_eV": 6.08, "polarisation_of_plasmon_and_onset": "none, as they are those of the mean ε", "lowest_plasmon_eV": null, "interband_onset_eV": null, "reflectance_percent": {"450 nm": 51, "550 nm": 54, "633 nm": 58, "650 nm": 58}, "permittivity_at_633_nm": {"ε1": -5.6, "ε2": 15}, "interband_ε2": {"0.5 eV": 41, "0.75 eV": 30, "1 eV": 23, "1.25 eV": 18, "1.5 eV": 15, "2 eV": 14, "3 eV": 11, "5 eV": 5.6}, "plasmonic_quality_−ε1/ε2_at_633_nm": 0.38, "colour_CIELAB": {"L*": 79, "a*": 2, "b*": 3, "C*": 4}, "sunlight_absorbed_by_an_opaque_piece_percent": 34, "daylight_through_a_10_nm_film_percent": 31, "width_of_hyperbolic_range_eV": 0.0, "absorption_of_a_small_sphere_in_water_um2_per_um3": {"400 to 700 nm": 21, "700 to 1350 nm": 5.7}, "mean_interband_ε2_from_800_to_2500_nm": 25}, "structure": {"cell": {"a": 2.869, "c": 10.921}, "sites": [["Pd", "2g", 0, 0, 0.3576], ["Pd", "2h", 0.5, 0.5, 0.1794], ["Ag", "1a", 0, 0, 0], ["Al", "1d", 0.5, 0.5, 0.5]], "relaxed_in": "r²SCAN", "starting_structure": "a calculated one from the Alexandria database"}, "ground_state": {"method": "r²SCAN", "program": "dft", "energy_above_hull_meV_per_atom": 34, "magnetic_order": "none"}, "notes_on_the_results": {"notes": ["The free electrons' plasma energy is 6.39 eV (6.5 across c and 6.1 along c). The mean ε₁ first rises through zero at 6.13 eV, but with an ε₂ of 3.6 that is too damped to count as a plasmon. With such a loss a zero counts only if its width is under a fifth of its energy, and this one's width is 4.37 eV. The mean ε has no plasmon up to 24 eV.", "The mean ε₂ of the transitions between bands is already over 1 at 0.3 eV, the lowest energy that is looked at, so no onset is given.", "At 633 nm, depending on the polarisation, it reflects 59% across c and 56% along c, a contrast of 3 points.", "The absorption of a small sphere of it in water has no strong, clear peak between 0.5 and 5 eV, but rises to 77 μm² per μm³ by 5 eV. The sphere's plasmon needs ε₁ near −3.5 and a small ε₂.", "From 5.82 eV to 6.89 eV, ε₁ is negative for one polarisation and positive for another. But to count as hyperbolic it has to be larger in size than ε₂ in both, and no such range is 0.05 eV wide. Within that stretch it comes nearest at 6.24 eV, where ε is 0.57 + 3.8i across c and −0.65 + 3.2i along c."]}, "run_times": {"this_property": ["r²SCAN single point with independent-particle optics (6 atoms, 676 k-points, 338-point k-mesh for the optics, 98 bands, k·p interpolation between the k-points): 59 s on 4 vCPUs (AMD EPYC)."]}}